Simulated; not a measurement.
{"formula": "Ca5(PO4)3Br", "space_group": "P6_3/m", "property": "band gap under pressure", "method": {"name": "r²SCAN, from cells of slightly less and more volume with the shape and atoms relaxed, at 0 K", "program": "dft", "known_error": "In our tests of r²SCAN on nine mostly stiff crystals without moments, the gap's dE/d ln V was on average 1.0 eV from the measured one and its dE/dP 7 meV per GPa, though a soft crystal's error per GPa can be many times that."}, "notes": ["The remaining notes are on the crystal's structure and ground state.", "The gap in r²SCAN is typically 20 to 30% too narrow, by our tests."], "structure": {"cell": {"a": 9.811, "c": 6.688}, "sites": [["Ca", "4f", "1/3", "2/3", 0.0055], ["Ca", "6h", 0.2706, 0.0207, 0.25], ["P", "6h", 0.4147, 0.3806, 0.25], ["O", "6h", 0.1422, 0.6404, 0.25], ["O", "6h", 0.5368, 0.1343, 0.25], ["O", "12i", 0.0852, 0.3583, 0.5642], ["Br", "2b", 0, 0, 0]], "relaxed_in": "r²SCAN", "starting_structure": "a calculated one from the Materials Cloud three-dimensional crystals database, as copied in the data set Massive Atomic Diversity"}, "values": {"gap_slope_with_pressure_meV_per_GPa": 98.6, "gap_slope_with_log_volume_eV": -7.4, "least_direct_gap_slope_with_log_volume_eV": -7.38, "hydrostatic_bulk_modulus_GPa": 75.0}, "ground_state": {"method": "r²SCAN", "program": "dft", "energy_above_hull_meV_per_atom": 0, "band_gap_eV": 5.57, "magnetic_order": "none"}, "notes_on_the_results": {"notes": ["With 2% less and more volume (steps of 0.02 in ln V), and the shape and atoms relaxed, the pressure changes by +1.55 and −1.45 GPa, which is a bulk modulus of 75.0 GPa. Each 1% of volume changes a by 0.45% and c by 0.11%.", "The r²SCAN gap changes by +144 meV when squeezed and by −152 meV when stretched, so dE/d ln V is −7.40 eV and dE/dP is 98.6 meV per GPa.", "The gap stays direct, so the least direct gap has nearly the same slope."]}, "run_times": {"this_property": ["r²SCAN relaxation in a fixed cell, 7 runs (42 atoms, 96 k-points): from 20 s (2 steps) to 38 s (5 steps) on 16 vCPUs (AMD EPYC), summing to 3.2 min.", "r²SCAN single point with band energies, 3 runs (42 atoms, 36 k-points, bands at 32 k-points): 23 to 25 s each on 16 vCPUs (AMD EPYC), summing to 72 s.", "Together these used 70 vCPU-minutes."]}}